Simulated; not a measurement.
{"formula": "Li2MnBr6", "space_group": "P-31m", "property": "relaxed structure and formation energy", "method": {"name": "r²SCAN+U+rVV10 (U = 1.7 eV on Mn)", "program": "dft", "known_error": "On oxides and halides with a U in our tests, it missed measured formation enthalpies by 0.03 eV per atom and volumes by 2% on average. Its competing phases and elements may have used any of our builds. Put on one zero, their energies agreed within 0.13 meV per atom in nine of ten, but about one magnetic run in fifty ended in another state."}, "notes": ["A learned potential took the relaxation's first steps, and DFT finished it. No distortion of lower symmetry was looked for, except any that an order of spins or orbitals brings, so the crystal may be unstable against one.", "The hull is built from a list of measured and predicted phases of these elements, in the same method. Most of those were relaxed by a learned potential and then loosely by DFT, which in a few left the potential's cell as it was.", "The energies of the metals with a U, and of O₂, F₂ and Cl₂, each have a shift that is fitted to measured formation enthalpies.", "The formation energy is relative to bcc Li, Mn's fitted energy and solid Br₂.", "In our tests on five chlorides and bromides, the gap in r²SCAN with a U was up to 1.5 eV too narrow.", "r²SCAN+U+rVV10 can choose the wrong magnetic order, or give one to a crystal that really has none."], "structure": {"cell": {"a": 6.477, "c": 6.21}, "sites": [["Li", "2c", "1/3", "2/3", 0], ["Mn", "1a", 0, 0, 0], ["Br", "6k", 0.3111, 0, 0.2337]], "relaxed_in": "r²SCAN+U+rVV10 (U = 1.7 eV on Mn)", "before_relaxation": {"source": "a guess, made by putting other elements into another crystal's structure, and relaxing or resizing it with learned potentials", "space_group": "P-31m", "cell": {"a": 6.586, "c": 7.185}, "sites": [["Li", "2c", "1/3", "2/3", 0], ["Mn", "1a", 0, 0, 0], ["Br", "6k", 0.304, 0, 0.1987]]}}, "values": {"formation_energy_eV_per_atom": -1.125, "energy_above_hull_meV_per_atom": 66, "band_gap_eV": 0.61, "gap_is_direct": false, "least_direct_gap_eV": 0.73, "density_g_per_cm3": 4.04, "volume_Å3_per_atom": 25.07, "magnetic_order": "ferromagnetic", "kind_of_order_is_decided_in_this_method": true, "net_moment_μB_per_formula_unit": 3.0, "dimensions_of_bonding": 2, "is_polar": false, "nearest_neighbours_Å": {"Mn–Br": 2.48, "Li–Br": 2.66}, "neighbours": {"Li": "6 Br at 2.66 Å [LiBr₆ octahedron, angles 83 to 93°]", "Mn": "6 Br at 2.48 Å [MnBr₆ octahedron]", "Br": "1 Mn at 2.48 Å and 2 Li at 2.66 Å"}, "shortest_distances_of_other_pairs_Å": {"Li–Li": 3.74, "Li–Mn": 3.74}, "lowest_mixture_of_other_formulas": [{"formula": "Li2MnBr4", "space_group": "Cmmm", "share_of_atoms": 0.778, "formation_energy_eV_per_atom": -1.532, "structure_is_from": "the Materials Project"}, {"formula": "Br2", "share_of_atoms": 0.222}], "energy_above_that_mixture_meV_per_atom": 66}, "notes_on_the_results": {"notes": ["Through its 6 Br, Li shares edges with 3 Li and 3 Mn. Through its 6 Br, Mn shares edges with 6 Li.", "The strongest bonds, judged by their lengths, form layers, and the shortest contact between those is Br–Br at 3.87 Å.", "Another structure of this formula, one from our own calculations in space group R-3, lies 7 meV per atom below the crystal. That structure has a formation energy of −1.133 eV per atom and 24.5 Å³ per atom, and is listed with 9 atoms in its primitive cell. On its own mesh of k-points, that structure's gap is 0.6 eV in r²SCAN+U+rVV10 (a full calculation may find another magnetic order, and a gap that differs by about 1 eV).", "Occupations of the d shells' natural orbitals, out of 1 for each spin, with U = 1.7 eV on Mn: Mn, majority 1.00 × 3, 0.75 × 2 and minority 0.28 × 2, 0.07 × 3.", "The band gap is indirect, from a point near k = (0.11, 0, 0) to L. Both edges of the gap belong to the majority spin. The least direct gap within one spin lies at a point near k = (0.09, 0.09, 0). Here k is in the reciprocal axes of the conventional cell."]}, "run_times": {"relaxation_and_ground_state": ["The learned potential PET-OMat, first guess at the structure, which DFT may not use (9 atoms): 8 s on 4 vCPUs (AMD EPYC).", "r²SCAN+U+rVV10 single point, 5 runs (9 atoms, spin-polarised): from 6 s (4×4×4 k-mesh) to 9 s (6×6×6 k-mesh) on 4 vCPUs (AMD EPYC), summing to 34 s.", "r²SCAN+U+rVV10 single point, 9 runs (spin-polarised, light settings): from 6 s (9 atoms, 192 k-points) to 15 s (18 atoms, 90 k-points) on 16 vCPUs (AMD EPYC), summing to 89 s.", "r²SCAN+U+rVV10 relaxation, 6 runs (spin-polarised): from 7 s (9 atoms, 96 k-points, 2 steps) to 61 s (36 atoms, 72 k-points, 2 steps) on 16 vCPUs (AMD EPYC), summing to 1.8 min.", "r²SCAN+U+rVV10 single point with band energies, 2 runs (9 atoms, 288 k-points, spin-polarised): 9 s (bands at 42 k-points) and 13 s (bands at 108 k-points) on 16 vCPUs (AMD EPYC).", "Together these used 62 vCPU-minutes."]}}